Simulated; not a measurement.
{"subject": "Diffusion of Th along the coincidence interface of Ir(111) with N-terminated TiN(111)", "series": ["Solutes and the host's own atoms diffusing along the coincidence interface of Ir(111) with N-terminated TiN(111), in which the moving element changes", "Diffusion of Th along interfaces of Ir (fcc), in which the liner or cap changes"], "method": "Plane-wave PAW r²SCAN, at a cutoff of 570 eV, with no spin–orbit coupling, zero-point energy, tunnelling or entropy. The periodic cell has 184 sites and one defect, 10.9 Å from its images. Its size is fixed, as are the atoms at its second interface, 12.8 Å away through the Ir and 9.0 Å on the other side. The perfect crystal's cell has 108 sites, and meshes that are about as dense. A learned potential proposed the defect's forms and the hops between them, some of several atoms at once, from 4.5 Å into the Ir, where heights are negative, to 1.0 Å beyond the interface. The guest wasn't tried on the sites of the TiN or inside that, where it may lie lower. An optimiser of ours then relaxed on r²SCAN's forces the forms that might be lowest, and the forms and saddles of the lowest routes, aiming at 0.03 eV/Å, on 4 k-points and with a Gaussian smearing of 0.25 eV. Those runs had no spin. It passed by those of the host's hops that the potential, corrected by the case's DFT results, put about 0.3 eV or more under their route's top. For some lesser hop it found only a path that stays under the route's top, and no saddle. Hops in which atoms pass from site to site in a ring round the cell were left out. Each relaxed hop was traced from end to end, in steps that move no atom by more than about 1 Å, so a short one may have no points but its ends and its top. No frequencies were calculated. Each energy is a single point on 25 k-points, with a search for lower electronic states, extrapolated from a smearing of 0.15 eV. There the program solves a few k-points and interpolates to the rest, and the search's trials take a coarser mesh. The other methods are such single points on r²SCAN's deciding structures, on 25 k-points, scaled to their own volume of Ir: PBEsol (480 eV, lengths × 0.9959) and RPBE (480 eV, lengths × 1.011). Lengths, charges and moments are r²SCAN's. A route is a chain of hops that carries Th on without end, at least partly along the named direction, and its migration barrier is its highest point over that defect's lowest form. A guest and its vacancy or extra atom travel together, within about half the cell's width, so routes on which they part are left out. Each activation energy counts from the lowest state in its own cell, so where the interface binds the mover it can have a higher one than the crystal and still carry more. An activation energy adds the cost of forming that defect from the lowest state of Th in the same cell, with the host's atoms taken from or given to the perfect crystal.", "known_errors": "In random cases without a gap, a second search, twice as hard and on another potential, changed the easiest direction's value by 0.03 eV on average (2% of the mean value), and by over 0.1 eV in 4 of 32, and the other direction's by 0.02 eV on average (1% of the mean value), and by over 0.1 eV in 3 of 32. In tests, mostly of metals' grain boundaries, a new search in a cell of about twice the area changed the easiest direction's value by 0.15 eV on average (8% of the mean value), and by over 0.1 eV in 7 of 12, and the other direction's by 0.13 eV on average (6% of the mean value), and by over 0.1 eV in 3 of 11. One ordered boundary or interface at 0 K isn't a real one, which is more disordered and has many routes.", "lab_check": "This sort missed its lab check, of activation energies along wires' interfaces. Differences between liners or caps were off by 0.39 eV, or 128% of their measured size. Real liners and caps are often amorphous, and ours are crystals.", "clean_interface": {"method": "r²SCAN", "surface_cells_of_wire_and_partner": [16, 13], "angle_between_their_shortest_lattice_vectors_deg": 13.9, "wire_strain_percent": 0, "partner_principal_strains_percent": [0.8, 0.8], "wire_thickness_A": 12.8, "partner_thickness_A": 8.9, "wire_atoms_in_a_full_layer": 16, "wire_atoms_added_at_the_interface": -3, "wires_outer_layers": [{"atoms": 13, "spacing_from_the_partners_first_layer_A": 1.87}], "pairs_across_the_interface": {"Ir-N": {"shortest_A": 1.98, "within_2.54_A": {"pairs_per_nm2": 12.7, "mean_A": 2.0}}, "Ir-Ti": {"shortest_A": 2.95, "within_3.61_A": {"pairs_per_nm2": 29.3, "mean_A": 3.27}}}, "work_of_separation_J_m2": 2.52, "parted_face": "The faces keep the interface's own arrangement or number of atoms, so they aren't both perfect.", "work_of_adhesion_against_a_perfect_face_J_m2": 1.86, "work_of_parting_one_layer_within_the_wire_J_m2": 4.74, "found_by": "learned potentials' searches over translations and the number of the wire's atoms, with the lowest forms relaxed in r²SCAN. The orientation and termination were chosen, and the interface was kept sharp."}, "in_the_perfect_crystal": [{"defect": "Th on a site", "searched": {"PET-MAD": {"starts": 5, "forms": 1}, "r²SCAN": {"forms": 1}}, "forms": [{"form": "A", "Th": {"neighbours_A": {"Ir": [2.81, 2.81, 2.81, 2.81, 2.81, 2.81, 2.81, 2.81, 2.81, 2.81, 2.81, 2.81]}, "next_atom_beyond_those_A": 3.84, "Voronoi_volume_A3": 15.7, "from_the_nearest_Ir_site_A": 0.0, "Bader_charge_e": 1.69}, "over_the_lowest_form_eV": {"r²SCAN": 0.0}}], "lowest_form_over_the_lowest_state_of_Th_here_eV": {"r²SCAN": 0.0, "PBEsol": 0.0, "RPBE": 0.0}}, {"defect": "Th in place of Ir, with one Ir vacancy", "searched": {"PET-MAD": {"starts": 20, "forms": 4, "paths": 8}, "r²SCAN": {"forms": 2, "paths": 2}}, "forms": [{"form": "A", "Th": {"neighbours_A": {"Ir": [2.68, 2.68, 2.69, 2.69, 2.84, 2.85, 3.01, 3.01, 3.01, 3.01, 3.19, 3.48, 3.48]}, "next_atom_beyond_those_A": 3.87, "Voronoi_volume_A3": 18.1, "from_the_nearest_Ir_site_A": 0.49, "Bader_charge_e": 1.76}, "emptiest_Ir_site_before_it_was_emptied": {"neighbours_A": {"Ir": [2.72, 2.72, 2.72, 2.72, 2.72, 2.72, 2.72, 2.72, 2.72, 2.72, 2.72, 2.72]}, "next_atom_beyond_those_A": 3.84, "Voronoi_volume_A3": 14.2}, "nearest_atom_to_that_site_now_A": 2.23, "Th_to_that_A": 2.23, "over_the_lowest_form_eV": {"r²SCAN": 0.0}}, {"form": "B", "Th": {"neighbours_A": {"Ir": [2.81, 2.81, 2.81, 2.81, 2.81, 2.82, 2.82, 2.82, 2.82, 2.82, 2.83, 2.83]}, "next_atom_beyond_those_A": 3.82, "Voronoi_volume_A3": 15.8, "from_the_nearest_Ir_site_A": 0.03, "Bader_charge_e": 1.68}, "emptiest_Ir_site_before_it_was_emptied": {"neighbours_A": {"Ir": [2.72, 2.72, 2.72, 2.72, 2.72, 2.72, 2.72, 2.72, 2.72, 2.72, 2.72, 2.72]}, "next_atom_beyond_those_A": 3.84, "Voronoi_volume_A3": 14.2}, "nearest_atom_to_that_site_now_A": 2.6, "Th_to_that_A": 4.68, "over_the_lowest_form_eV": {"r²SCAN": 1.18}}], "lowest_form_over_the_lowest_state_of_Th_here_eV": {"r²SCAN": 0.45, "PBEsol": 0.73, "RPBE": 0.51}, "main_hops": [{"hop": 1, "between_forms": ["A", "A"], "atoms_that_move_A": [["Th", 1.74]], "Th_at_the_top": {"neighbours_A": {"Ir": [2.58, 2.58, 2.58, 2.58]}, "next_atom_beyond_those_A": 3.07, "Voronoi_volume_A3": 19.2, "Bader_charge_e": 1.76}, "top_over_its_two_ends_eV": {"r²SCAN": [0.26, 0.26]}, "top_over_the_lowest_form_eV": {"r²SCAN": 0.26}}, {"hop": 2, "between_forms": ["A", "B"], "atoms_that_move_A": [["Ir", 2.57]], "Ir_at_the_top": {"neighbours_A": {"Ir": [2.47, 2.48, 2.52, 2.53, 2.87, 2.9, 2.99, 3.06], "Th": [3.1]}, "next_atom_beyond_those_A": 3.52, "Voronoi_volume_A3": 17.7, "Bader_charge_e": -0.05}, "top_over_its_two_ends_eV": {"r²SCAN": [2.54, 1.36]}, "top_over_the_lowest_form_eV": {"r²SCAN": 2.54}}], "lowest_route_in_any_direction": {"hops_in_a_repeat": 7, "repeat_A": 2.72, "highest_hop": 2, "migration_barrier_eV": {"r²SCAN": 2.54, "PBEsol": 2.65, "RPBE": 2.35}}}, {"defect": "Th as an interstitial, or on a site beside an interstitial Ir atom", "not_calculated": "The learned potential put this defect's forms, and any routes that it found, over 1 eV above another's."}], "at_the_interface": [{"defect": "Th on a site", "searched": {"PET-MAD": {"starts": 45, "forms": 29}, "r²SCAN": {"forms": 1}}, "forms": [{"form": "A", "Th": {"height_A": -0.77, "neighbours_A": {"N": [2.25, 2.5, 2.69], "Ir": [2.79, 2.92]}, "next_atom_beyond_those_A": 3.01, "Voronoi_volume_A3": 18.9, "from_the_nearest_Ir_site_A": 1.36, "Bader_charge_e": 2.22}, "over_the_lowest_form_eV": {"r²SCAN": 0.0}}], "lowest_form_over_the_lowest_state_of_Th_here_eV": {"r²SCAN": 0.25, "PBEsol": 0.0, "RPBE": 0.21}}, {"defect": "Th in place of Ir, with one Ir vacancy", "searched": {"PET-MAD": {"starts": 292, "forms": 313, "paths": 565}, "r²SCAN": {"forms": 90, "paths": 18, "further_tops_looked_at": 28}}, "forms": [{"form": "A", "Th": {"height_A": -1.47, "neighbours_A": {"N": [2.35]}, "next_atom_beyond_those_A": 3.11, "Voronoi_volume_A3": 22.6, "from_the_nearest_Ir_site_A": 1.32, "Bader_charge_e": 2.17}, "emptiest_Ir_site_before_it_was_emptied": {"height_A": -3.12, "neighbours_A": {"Ir": [2.52, 2.64, 2.67, 2.69, 2.69, 2.7, 2.7, 2.72, 2.74, 2.74]}, "next_atom_beyond_those_A": 3.81, "Voronoi_volume_A3": 15.8}, "nearest_atom_to_that_site_now_A": 1.64, "Th_to_that_A": 1.64, "over_the_lowest_form_eV": {"r²SCAN": 0.0}}], "lowest_form_over_the_lowest_state_of_Th_here_eV": {"r²SCAN": 0.0, "PBEsol": 0.02, "RPBE": 0.0}, "main_hops": [], "lowest_route_along_[-101]": "None was finished.", "lowest_route_along_[1-21]": "None was finished."}, {"defect": "Th as an interstitial, or on a site beside an interstitial Ir atom", "searched": {"PET-MAD": {"starts": 332, "forms": 241, "paths": 501}, "r²SCAN": {"forms": 23, "paths": 18, "further_tops_looked_at": 7}}, "forms": [{"form": "A", "Th": {"height_A": -0.74, "neighbours_A": {"N": [2.31, 2.36, 2.39], "Ir": [2.63]}, "next_atom_beyond_those_A": 3.05, "Voronoi_volume_A3": 18.9, "from_the_nearest_Ir_site_A": 1.43, "Bader_charge_e": 2.24}, "Ir_atom_farthest_off_a_site": {"height_A": -0.8, "neighbours_A": {"N": [2.2, 2.25]}, "next_atom_beyond_those_A": 2.61, "Voronoi_volume_A3": 14.0, "from_the_nearest_Ir_site_A": 2.41}, "Th_to_that_A": 3.13, "host_atoms_well_off_their_sites": 2, "over_the_lowest_form_eV": {"r²SCAN": 0.0}}, {"form": "B", "Th": {"height_A": -0.76, "neighbours_A": {"N": [2.28, 2.46, 2.65], "Ir": [2.83, 2.92]}, "next_atom_beyond_those_A": 2.98, "Voronoi_volume_A3": 18.8, "from_the_nearest_Ir_site_A": 1.45, "Bader_charge_e": 2.21}, "Ir_atom_farthest_off_a_site": {"height_A": -1.03, "neighbours_A": {"N": [2.55, 2.6, 2.69], "Ir": [2.56, 2.58, 2.59, 2.63, 2.64, 2.65, 2.8, 2.86, 2.87], "Ti": [2.95]}, "next_atom_beyond_those_A": 3.77, "Voronoi_volume_A3": 13.4, "from_the_nearest_Ir_site_A": 2.41}, "Th_to_that_A": 5.52, "host_atoms_well_off_their_sites": 1, "over_the_lowest_form_eV": {"r²SCAN": 0.01}}, {"form": "C", "Th": {"height_A": -0.73, "neighbours_A": {"N": [2.18]}, "next_atom_beyond_those_A": 2.64, "Voronoi_volume_A3": 17.4, "from_the_nearest_Ir_site_A": 0.28, "Bader_charge_e": 2.06}, "Ir_atom_farthest_off_a_site": {"height_A": -0.98, "neighbours_A": {"N": [2.18, 2.71], "Ir": [2.53, 2.58, 2.58, 2.65, 2.68, 2.74, 2.85]}, "next_atom_beyond_those_A": 2.99, "Voronoi_volume_A3": 14.3, "from_the_nearest_Ir_site_A": 2.27}, "Th_to_that_A": 5.29, "host_atoms_well_off_their_sites": 1, "over_the_lowest_form_eV": {"r²SCAN": 1.57}}, {"form": "D", "Th": {"height_A": -0.68, "neighbours_A": {"N": [2.21, 2.56, 2.59], "Ir": [2.73, 2.82, 2.94, 2.96, 2.96, 2.96]}, "next_atom_beyond_those_A": 3.09, "Voronoi_volume_A3": 17.2, "from_the_nearest_Ir_site_A": 0.45, "Bader_charge_e": 2.06}, "Ir_atom_farthest_off_a_site": {"height_A": -1.03, "neighbours_A": {"N": [2.48, 2.57, 2.74], "Ir": [2.53, 2.55, 2.57, 2.6, 2.64, 2.67, 2.9, 2.91], "Ti": [2.94]}, "next_atom_beyond_those_A": 3.73, "Voronoi_volume_A3": 14.0, "from_the_nearest_Ir_site_A": 2.36}, "Th_to_that_A": 5.26, "host_atoms_well_off_their_sites": 3, "over_the_lowest_form_eV": {"r²SCAN": 1.74}}, {"form": "E", "Th": {"height_A": -0.69, "neighbours_A": {"N": [2.29, 2.35]}, "next_atom_beyond_those_A": 2.68, "Voronoi_volume_A3": 16.1, "from_the_nearest_Ir_site_A": 2.4, "Bader_charge_e": 2.05}, "host_atoms_well_off_their_sites": 3, "over_the_lowest_form_eV": {"r²SCAN": 2.04}}, {"form": "F", "Th": {"height_A": -0.64, "neighbours_A": {"N": [2.24, 2.47, 2.55], "Ir": [2.73, 2.75]}, "next_atom_beyond_those_A": 2.95, "Voronoi_volume_A3": 15.9, "from_the_nearest_Ir_site_A": 0.56, "Bader_charge_e": 2.04}, "Ir_atom_farthest_off_a_site": {"height_A": -1.04, "neighbours_A": {"Ir": [2.53, 2.56, 2.57, 2.6, 2.63, 2.66, 2.9, 2.92], "N": [2.53, 2.6, 2.69], "Ti": [2.95]}, "next_atom_beyond_those_A": 3.74, "Voronoi_volume_A3": 14.1, "from_the_nearest_Ir_site_A": 2.41}, "Th_to_that_A": 5.21, "host_atoms_well_off_their_sites": 2, "over_the_lowest_form_eV": {"r²SCAN": 2.12}}], "lowest_form_over_the_lowest_state_of_Th_here_eV": {"r²SCAN": 0.84, "RPBE": 0.82}, "main_hops": [{"hop": 1, "between_forms": ["one that isn't listed", "one that isn't listed"], "atoms_that_move_A": [["Ir", 1.65]], "Ir_at_the_top": {"height_A": -0.94, "neighbours_A": {"N": [1.96]}, "next_atom_beyond_those_A": 2.47, "Voronoi_volume_A3": 16.6, "Bader_charge_e": 0.14}, "top_over_the_lowest_form_eV": {"r²SCAN": 2.64}}, {"hop": 2, "between_forms": ["one that isn't listed", "one that isn't listed"], "atoms_that_move_A": [["Ir", 1.87], ["Ir", 1.81]], "Ir_at_the_top": {"height_A": -0.82, "neighbours_A": {"N": [1.94]}, "next_atom_beyond_those_A": 2.47, "Voronoi_volume_A3": 15.4, "Bader_charge_e": 0.32}, "top_over_the_lowest_form_eV": {"r²SCAN": 2.67}}, {"hop": 3, "between_forms": ["E", "C"], "atoms_that_move_A": [["Th", 2.7], ["Ir", 1.92], ["Ir", 1.15], ["Ir", 0.81]], "Th_at_the_top": {"height_A": -0.72, "neighbours_A": {"N": [2.38, 2.42, 2.48], "Ir": [2.65, 2.67, 2.81, 2.94], "Ti": [2.93]}, "next_atom_beyond_those_A": 3.07, "Voronoi_volume_A3": 16.1, "Bader_charge_e": 2.03}, "top_over_its_two_ends_eV": {"r²SCAN": [0.65, 1.11]}, "top_over_the_lowest_form_eV": {"r²SCAN": 2.69}}, {"hop": 4, "between_forms": ["D", "F"], "atoms_that_move_A": [["Ir", 1.88]], "Ir_at_the_top": {"height_A": -0.81, "neighbours_A": {"N": [1.91]}, "next_atom_beyond_those_A": 2.46, "Voronoi_volume_A3": 17.3, "Bader_charge_e": 0.19}, "top_over_its_two_ends_eV": {"r²SCAN": [0.97, 0.6]}, "top_over_the_lowest_form_eV": {"r²SCAN": 2.72}}], "lowest_route_along_[-101]": {"highest_hop": 4, "migration_barrier_eV": {"r²SCAN": 2.72, "PBEsol": 3.01, "RPBE": 2.41}}, "lowest_route_along_[1-21]": {"highest_hop": 4, "migration_barrier_eV": {"r²SCAN": 2.72, "PBEsol": 3.01, "RPBE": 2.41}}}], "result": {"in the perfect crystal": {"carried_in_r²SCAN_by": "Th in place of Ir, with one Ir vacancy", "activation_energy_eV": {"r²SCAN": 3.0, "PBEsol": 3.38, "RPBE": 2.86}}, "along [-101]": {"carried_in_r²SCAN_by": "Th as an interstitial, or on a site beside an interstitial Ir atom", "activation_energy_eV": {"r²SCAN": 3.55, "PBEsol": 3.06, "RPBE": 3.24}}, "along [1-21]": {"carried_in_r²SCAN_by": "Th as an interstitial, or on a site beside an interstitial Ir atom", "activation_energy_eV": {"r²SCAN": 3.55, "PBEsol": 3.06, "RPBE": 3.24}}, "segregation_energy_eV_negative_if_bound": {"r²SCAN": -5.62, "PBEsol": -5.34, "RPBE": -4.99}, "easiest_top_over_the_lowest_state_in_the_perfect_crystal_eV": {"r²SCAN": -2.06, "RPBE": -1.75}, "easiest_direction_less_the_perfect_crystal_eV": {"r²SCAN": 0.56, "RPBE": 0.38}, "with_the_segregation_energy_counted": {"about": "That difference plus the segregation energy is the change in the activation energy of the flux of Th, while it's dilute and in equilibrium with the perfect crystal. A strongly bound one soon fills its sites, and then gains less.", "easiest_direction_less_the_perfect_crystal_eV": {"r²SCAN": -5.06, "PBEsol": -5.66, "RPBE": -4.61}, "agreement": "The methods agree on the sign. In r²SCAN, PBEsol and RPBE that flux has a lower activation energy along the interface. They span 1.05 eV, or 19% of the largest."}, "log10_rates": {"about": "The common logarithm of (kT/h) exp(−E/kT), per second, with that activation energy as E. The prefactor is assumed, and entropies and correlation are left out, so it may be off by a few powers of ten.", "at_100_C": {"easiest direction": {"r²SCAN": -35.1, "PBEsol": -28.4, "RPBE": -30.9, "spread": 6.7}, "perfect crystal": {"r²SCAN": -27.6, "PBEsol": -32.8, "RPBE": -25.7, "spread": 7.1}}, "at_400_C": {"easiest direction": {"r²SCAN": -13.4, "PBEsol": -9.8, "RPBE": -11.1, "spread": 3.6}, "perfect crystal": {"r²SCAN": -9.3, "PBEsol": -12.2, "RPBE": -8.3, "spread": 3.9}}}}, "structures": {"of": "Th as an interstitial, or on a site beside an interstitial Ir atom, at the interface, relaxed in r²SCAN", "cell_A": [[10.8748, 0.0, 0.0], [-5.4374, 9.4178, 0.0], [0.0246, 1.0838, 21.7513]], "interface_at_z_A": 10.88, "symbols": "Ti Ti Ti Ti Ti Ti Ti Ti Ti Ti Ti Ti Ti N N N N N N N N N N N N N Ir Ir Ir Ir Ir Ir Ir Ir Ir Ir Ir Ir Ir Ir Ir Ir N N N N N N N N N N N N N Ti Ti Ti Ti Ti Ti Ti Ti Ti Ti Ti Ti Ti N N N N N N N N N N N N N Ti Ti Ti Ti Ti Ti Ti Ti Ti Ti Ti Ti Ti N N N N N N N N N N N N N Ir Ir Ir Ir Ir Ir Ir Ir Ir Ir Ir Ir Ir Ir Ir Ir Ir Ir Ir Ir Ir Ir Ir Ir Ir Ir Ir Ir Ir Ir Ir Ir Ir Ir Ir Ir Ir Ir Ir Ir Ir Ir Ir Ir Ir Ir Ir Ir Ir Ir Ir Ir Ir Ir Ir Ir Ir Ir Ir Ir Ir Ir Ir Ir Ir Ir Ir Ir Ir Ir Ir Ir Ir Ir Ir Ir Ir Th", "lowest_form_A": [[-1.74, 6.81, 17.89], [-3.87, 8.96, 17.81], [6.26, 5.95, 17.87], [-0.41, 1.74, 17.83], [4.16, 8.18, 17.8], [3.39, 5.27, 17.8], [8.43, 3.88, 17.87], [7.55, 0.94, 17.8], [1.25, 7.51, 17.8], [0.48, 4.67, 17.81], [5.47, 3.04, 17.79], [-0.9, 9.64, 17.83], [2.5, 2.42, 17.76], [-3.46, 7.29, 18.78], [5.38, 9.48, 18.75], [4.62, 6.47, 18.8], [8.8, 2.2, 18.81], [2.51, 8.69, 18.97], [1.76, 5.81, 18.75], [6.7, 4.22, 18.77], [5.82, 1.37, 18.75], [-0.46, 7.97, 18.8], [-1.16, 5.14, 18.77], [3.79, 3.55, 18.68], [-2.59, 10.16, 18.69], [0.88, 2.96, 18.69], [5.29, 10.16, 20.67], [9.23, 3.09, 20.64], [7.95, 5.56, 20.82], [6.76, 7.88, 20.67], [-2.85, 10.26, 20.67], [1.11, 3.15, 20.68], [-0.32, 5.43, 20.66], [-1.41, 7.91, 20.64], [-0.14, 10.37, 20.66], [3.84, 3.27, 20.67], [2.39, 5.57, 20.67], [1.18, 7.92, 20.71], [2.51, 10.25, 20.71], [6.53, 3.37, 20.66], [5.17, 5.69, 20.64], [3.86, 7.93, 20.71], [8.7, 2.18, 11.82], [6.63, 4.49, 11.87], [5.87, 1.51, 11.74], [4.45, 6.56, 11.72], [3.63, 3.72, 11.76], [2.92, 0.7, 11.83], [2.44, 8.8, 11.74], [1.62, 5.84, 11.86], [0.69, 2.9, 11.84], [5.4, 9.41, 11.71], [-0.41, 7.96, 11.88], [-1.33, 5.11, 11.92], [-3.42, 7.32, 11.86], [-0.95, 3.39, 12.78], [7.88, 5.64, 12.79], [7.05, 2.77, 12.74], [5.82, 7.76, 12.89], [4.92, 4.93, 12.8], [4.15, 1.99, 12.66], [3.69, 9.98, 12.9], [2.82, 7.02, 12.91], [1.95, 4.09, 12.73], [1.2, 1.18, 12.75], [0.83, 9.21, 12.82], [-0.04, 6.28, 12.79], [-2.08, 8.46, 12.76], [8.32, 3.9, 14.13], [6.22, 6.06, 14.11], [5.4, 3.15, 14.06], [4.14, 8.24, 14.1], [3.3, 5.34, 14.1], [2.47, 2.45, 14.06], [7.48, 1.0, 14.1], [1.2, 7.53, 14.12], [0.37, 4.62, 14.13], [-0.46, 1.72, 14.1], [-0.88, 9.69, 14.08], [-1.72, 6.79, 14.15], [-3.82, 8.96, 14.1], [-1.29, 5.1, 15.33], [-3.4, 7.28, 15.33], [6.65, 4.38, 15.3], [5.36, 9.46, 15.3], [4.57, 6.58, 15.32], [3.73, 3.66, 15.23], [8.72, 2.18, 15.32], [2.5, 8.71, 15.32], [1.68, 5.83, 15.31], [0.77, 2.91, 15.26], [5.83, 1.45, 15.27], [-0.42, 7.97, 15.32], [-2.54, 10.15, 15.25], [7.92, 5.57, 16.53], [5.82, 7.75, 16.51], [5.0, 4.83, 16.47], [3.74, 9.92, 16.52], [2.9, 7.02, 16.52], [2.08, 4.12, 16.45], [7.09, 2.66, 16.49], [0.81, 9.19, 16.51], [-0.02, 6.3, 16.51], [-0.86, 3.4, 16.49], [4.15, 1.93, 16.43], [-2.12, 8.47, 16.49], [1.22, 1.23, 16.45], [-4.24, 8.39, 1.1], [-0.21, 1.3, 1.11], [-1.58, 3.62, 1.14], [-2.87, 6.05, 1.14], [-1.54, 8.41, 1.11], [2.52, 1.33, 1.1], [1.13, 3.64, 1.11], [-0.18, 6.0, 1.1], [1.14, 8.4, 1.13], [5.21, 1.36, 1.11], [3.85, 3.68, 1.11], [2.51, 6.01, 1.13], [3.89, 8.38, 1.12], [7.91, 1.31, 1.1], [6.55, 3.7, 1.15], [5.24, 6.06, 1.1], [-2.9, 7.59, 3.33], [1.17, 0.54, 3.31], [-0.2, 2.88, 3.33], [-1.54, 5.23, 3.34], [-0.18, 7.58, 3.32], [3.89, 0.52, 3.36], [2.52, 2.88, 3.35], [1.17, 5.23, 3.32], [2.53, 7.58, 3.31], [6.6, 0.53, 3.3], [5.26, 2.89, 3.36], [3.9, 5.23, 3.31], [5.26, 7.59, 3.3], [9.32, 0.53, 3.3], [7.96, 2.88, 3.33], [6.62, 5.24, 3.34], [-1.53, 6.79, 5.55], [-2.9, 9.16, 5.56], [1.2, 2.09, 5.56], [-0.16, 4.43, 5.55], [1.2, 6.79, 5.56], [-0.19, 9.15, 5.55], [3.91, 2.08, 5.56], [2.57, 4.43, 5.55], [3.92, 6.76, 5.48], [2.5, 9.16, 5.48], [6.61, 2.07, 5.55], [5.27, 4.43, 5.56], [6.62, 6.81, 5.55], [5.29, 9.17, 5.47], [9.34, 2.07, 5.56], [7.98, 4.43, 5.56], [-0.13, 6.02, 7.77], [-1.56, 8.35, 7.77], [2.51, 1.31, 7.8], [1.25, 3.69, 7.77], [2.62, 6.04, 7.75], [1.22, 8.34, 7.81], [5.27, 1.22, 7.78], [3.99, 3.67, 7.79], [5.3, 6.02, 7.82], [3.91, 8.36, 7.51], [8.01, 1.23, 7.76], [6.68, 3.6, 7.75], [-2.88, 5.98, 7.77], [-4.28, 8.37, 7.76], [-0.18, 1.28, 7.78], [-1.49, 3.62, 7.77], [1.33, 5.38, 9.93], [-0.26, 7.59, 9.92], [3.75, 0.48, 9.96], [2.67, 2.98, 9.92], [1.14, 9.82, 10.06], [5.4, 2.71, 9.9], [4.13, 5.13, 10.08], [2.42, -1.91, 9.92], [-4.34, 9.96, 9.97], [8.18, 2.66, 9.94], [-1.46, 5.19, 9.94], [-4.12, 5.03, 9.92], [-0.01, 2.94, 9.93], [4.02, 8.26, 10.14]], "top_of_the_easiest_route_A": [[-1.74, 6.81, 17.89], [-3.87, 8.96, 17.81], [6.26, 5.95, 17.87], [-0.41, 1.74, 17.83], [4.16, 8.18, 17.8], [3.39, 5.27, 17.8], [8.43, 3.88, 17.87], [7.55, 0.94, 17.8], [1.25, 7.51, 17.8], [0.48, 4.67, 17.81], [5.47, 3.04, 17.79], [-0.9, 9.64, 17.83], [2.5, 2.42, 17.76], [-3.46, 7.29, 18.78], [5.38, 9.48, 18.75], [4.62, 6.47, 18.8], [8.8, 2.2, 18.81], [2.51, 8.69, 18.97], [1.76, 5.81, 18.75], [6.7, 4.22, 18.77], [5.82, 1.37, 18.75], [-0.46, 7.97, 18.8], [-1.16, 5.14, 18.77], [3.79, 3.55, 18.68], [-2.59, 10.16, 18.69], [0.88, 2.96, 18.69], [5.29, 10.16, 20.67], [9.23, 3.09, 20.64], [7.95, 5.56, 20.82], [6.76, 7.88, 20.67], [-2.85, 10.26, 20.67], [1.11, 3.15, 20.68], [-0.32, 5.43, 20.66], [-1.41, 7.91, 20.64], [-0.14, 10.37, 20.66], [3.84, 3.27, 20.67], [2.39, 5.57, 20.67], [1.18, 7.92, 20.71], [2.51, 10.25, 20.71], [6.53, 3.37, 20.66], [5.17, 5.69, 20.64], [3.86, 7.93, 20.71], [8.67, 2.24, 11.83], [6.61, 4.5, 11.84], [5.69, 1.55, 11.74], [4.58, 6.64, 11.77], [3.7, 3.63, 11.92], [2.9, 0.8, 12.16], [2.46, 8.76, 11.68], [1.58, 5.83, 11.86], [0.71, 2.92, 11.84], [5.43, 9.5, 11.77], [-0.52, 8.11, 11.81], [-1.33, 5.14, 11.91], [-3.31, 7.36, 11.91], [-0.94, 3.43, 12.79], [7.87, 5.66, 12.79], [6.98, 2.75, 12.68], [5.83, 7.83, 12.76], [4.92, 4.99, 12.73], [4.12, 2.06, 13.04], [3.69, 9.95, 12.79], [2.87, 7.09, 12.74], [1.97, 4.15, 12.74], [1.17, 1.26, 12.79], [0.8, 9.29, 12.75], [-0.07, 6.38, 12.76], [-2.11, 8.51, 13.01], [8.32, 3.91, 14.12], [6.24, 6.09, 14.12], [5.43, 3.2, 14.14], [4.14, 8.26, 14.07], [3.31, 5.38, 14.09], [2.44, 2.5, 14.17], [7.49, 1.01, 14.07], [1.22, 7.55, 14.08], [0.37, 4.65, 14.12], [-0.47, 1.74, 14.11], [-0.83, 9.69, 14.17], [-1.7, 6.8, 14.17], [-3.83, 8.96, 14.17], [-1.28, 5.14, 15.33], [-3.4, 7.27, 15.36], [6.66, 4.35, 15.3], [5.37, 9.47, 15.3], [4.58, 6.6, 15.29], [3.75, 3.71, 15.31], [8.72, 2.2, 15.3], [2.5, 8.72, 15.28], [1.68, 5.86, 15.28], [0.8, 2.95, 15.28], [5.86, 1.42, 15.31], [-0.4, 8.0, 15.34], [-2.55, 10.17, 15.35], [7.93, 5.58, 16.54], [5.81, 7.75, 16.51], [5.01, 4.86, 16.48], [3.73, 9.92, 16.51], [2.91, 7.04, 16.5], [2.08, 4.15, 16.46], [7.11, 2.66, 16.5], [0.84, 9.19, 16.52], [-0.0, 6.31, 16.51], [-0.87, 3.41, 16.49], [4.17, 1.95, 16.47], [-2.12, 8.47, 16.51], [1.21, 1.24, 16.47], [-4.24, 8.38, 1.1], [-0.21, 1.29, 1.1], [-1.58, 3.62, 1.14], [-2.87, 6.04, 1.14], [-1.54, 8.39, 1.1], [2.51, 1.31, 1.09], [1.12, 3.63, 1.1], [-0.18, 5.99, 1.1], [1.14, 8.38, 1.12], [5.2, 1.34, 1.1], [3.84, 3.68, 1.1], [2.5, 6.0, 1.12], [3.88, 8.37, 1.12], [7.91, 1.3, 1.1], [6.55, 3.7, 1.13], [5.24, 6.06, 1.09], [-2.92, 7.57, 3.33], [1.16, 0.51, 3.31], [-0.2, 2.85, 3.33], [-1.54, 5.22, 3.33], [-0.18, 7.56, 3.31], [3.87, 0.5, 3.32], [2.52, 2.86, 3.32], [1.18, 5.22, 3.32], [2.53, 7.57, 3.31], [6.59, 0.5, 3.3], [5.23, 2.86, 3.29], [3.89, 5.22, 3.31], [5.24, 7.57, 3.31], [9.31, 0.5, 3.3], [7.96, 2.85, 3.31], [6.61, 5.21, 3.32], [-1.54, 6.75, 5.5], [-2.91, 9.12, 5.53], [1.16, 2.07, 5.51], [-0.15, 4.4, 5.52], [1.18, 6.77, 5.54], [-0.2, 9.12, 5.52], [3.88, 2.04, 5.52], [2.56, 4.4, 5.54], [3.89, 6.76, 5.54], [2.52, 9.13, 5.54], [6.63, 2.07, 5.48], [5.27, 4.4, 5.51], [6.62, 6.76, 5.53], [5.24, 9.12, 5.53], [9.34, 2.06, 5.54], [8.01, 4.41, 5.51], [-0.16, 5.96, 7.74], [2.48, 1.22, 7.72], [1.3, 3.63, 7.78], [2.57, 5.96, 7.75], [1.13, 8.34, 7.74], [5.28, 1.24, 7.66], [4.0, 3.56, 7.72], [5.28, 5.92, 7.72], [3.87, 8.29, 7.74], [7.95, 1.25, 7.73], [6.68, 3.6, 7.69], [-2.88, 5.94, 7.74], [-4.28, 8.29, 7.74], [-0.18, 1.27, 7.75], [-1.45, 3.62, 7.74], [1.25, 5.3, 9.94], [-0.23, 7.48, 9.88], [5.7, 2.6, 9.85], [3.31, 3.88, 10.06], [2.42, 7.75, 9.92], [9.24, 0.46, 9.84], [6.66, 5.03, 9.9], [5.1, 7.25, 9.93], [-4.53, 9.69, 9.91], [8.25, 2.78, 9.95], [-1.46, 5.16, 9.91], [-3.05, 7.45, 9.91], [0.08, 2.82, 9.94], [-1.56, 8.31, 7.73], [-1.55, 10.02, 10.21]]}, "run_times": ["search for forms and paths on the learned potential PET-MAD, 30 runs (107 to 185 atoms): 3 to 6,436 s each on 8 vCPUs (AMD EPYC, AMD EPYC 9755, Intel Xeon).", "search for forms and paths on the learned potential PET-MAD, 3 runs (183 to 185 atoms): 2,012 to 10,596 s each on 16 vCPUs (AMD EPYC 9755, Intel Xeon).", "r²SCAN relaxations of forms, paths and saddles in the DFT code, 187 runs (183 to 185 atoms): 309 to 19,040 s each on 16 vCPUs (AMD EPYC, AMD EPYC 9755, Intel Xeon, Intel Xeon 6975P-C, Intel Xeon Platinum 8175M, Intel Xeon Platinum 8259CL, Intel Xeon Platinum 8375C, Intel Xeon Platinum 8488C).", "r²SCAN single point, with a search for lower electronic states, in the DFT code, 12 runs (183 to 185 atoms): 55 to 68 s each on one H100.", "PBEsol stresses of the perfect crystal, for its lattice, in the DFT code (1 atoms): 5 s on 16 vCPUs (AMD EPYC).", "PBEsol single point, with a search for lower electronic states, in the DFT code, 7 runs (108 to 185 atoms): 28 to 44 s each on one H100.", "RPBE stresses of the perfect crystal, for its lattice, in the DFT code (1 atoms): 5 s on 16 vCPUs (AMD EPYC).", "RPBE single point, with a search for lower electronic states, in the DFT code, 7 runs (108 to 185 atoms): 30 to 38 s each on one H100.", "r²SCAN single point, with a search for lower electronic states, in the DFT code, 2 runs (108 to 184 atoms): 49 to 69 s each on one H200.", "PBEsol single point, with a search for lower electronic states, in the DFT code, 2 runs (108 to 184 atoms): 20 to 37 s each on one H200.", "RPBE single point, with a search for lower electronic states, in the DFT code, 2 runs (108 to 184 atoms): 27 to 37 s each on one H200.", "r²SCAN relaxations of forms, paths and saddles in the DFT code, 5 runs (107 to 108 atoms): 714 to 2,849 s each on 8 vCPUs (Intel Xeon).", "r²SCAN single point, with a search for lower electronic states, in the DFT code, 5 runs (107 to 108 atoms): 349 to 756 s each on 16 vCPUs (AMD EPYC, Intel Xeon, Intel Xeon 6975P-C).", "PBEsol single point, with a search for lower electronic states, in the DFT code, 2 runs (107 atoms): 165 to 234 s each on 16 vCPUs (AMD EPYC).", "RPBE single point, with a search for lower electronic states, in the DFT code, 2 runs (107 atoms): 187 to 243 s each on 16 vCPUs (AMD EPYC)."]}